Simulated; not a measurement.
{"formula": "TaNb3Ir4", "space_group": "Pmma", "property": "electric field gradients and quadrupole couplings", "method": {"name": "r²SCAN", "program": "dft", "known_error": "These runs use's own PAW data, which differ from the ground state's."}, "notes": ["The gradients are for atoms at rest. Vzz is the tensor's principal value of largest size. A coupling is the size of eQVzz/h, for the isotope's tabulated quadrupole moment Q (Stone, IAEA, INDC(NDS)-0833, 2021). A site's number counts its element's sites in the structure's order.", "Spin–orbit coupling is left out, which can move the gradients at and beside Ta and Ir. In our tests it moved some heavy elements' by next to nothing, and Bi's in Bi₂Se₃ by over half."], "caution": "Some of these results are doubtful; see the notes after them.", "values": {"sites": {"Ta": {"Vzz_1e21_V_per_m2": -7.74, "asymmetry": 0.71, "isotope": "181Ta", "quadrupole_coupling_size_MHz": 593, "highest_NQR_line_MHz": 120}, "Nb1": {"Vzz_1e21_V_per_m2": -2.66, "asymmetry": 0.96, "isotope": "93Nb", "quadrupole_coupling_size_MHz": 20.6, "highest_NQR_line_MHz": 3.16}, "Nb2": {"Vzz_1e21_V_per_m2": 1.05, "asymmetry": 0.32, "isotope": "93Nb", "quadrupole_coupling_size_MHz": 8.14, "highest_NQR_line_MHz": 1.35}, "Nb3": {"Vzz_1e21_V_per_m2": 1.11, "asymmetry": 0.3, "isotope": "93Nb", "quadrupole_coupling_size_MHz": 8.58, "highest_NQR_line_MHz": 1.42}, "Ir1": {"Vzz_1e21_V_per_m2": 5.13, "asymmetry": 0.86, "Vzz_axis": "at 32° to its shortest bond (to Nb)", "isotope": "191Ir", "quadrupole_coupling_size_MHz": 101, "highest_NQR_line_MHz": 56.5}, "Ir2": {"Vzz_1e21_V_per_m2": 2.41, "asymmetry": 0.1, "Vzz_axis": "at 80° to its shortest bond (to Ta)", "isotope": "191Ir", "quadrupole_coupling_size_MHz": 47.5, "highest_NQR_line_MHz": 23.8}}}, "structure": {"cell": {"a": 9.151, "b": 5.709, "c": 4.86}, "sites": [["Ta", "2a", 0, 0, 0], ["Nb", "2b", 0, 0.5, 0], ["Nb", "2e", 0.25, 0, 0.3715], ["Nb", "2f", 0.25, 0.5, 0.372], ["Ir", "4h", 0, 0.2493, 0.5], ["Ir", "4k", 0.25, 0.249, 0.8641]], "relaxed_in": "r²SCAN", "starting_structure": "a calculated one from the Alexandria database"}, "ground_state": {"method": "r²SCAN", "program": "dft", "energy_above_hull_meV_per_atom": 35, "magnetic_order": "none"}, "notes_on_the_results": {"notes": ["At Ir2, a coarser mesh of k-points changes the gradient by 14%.", "By Löwdin's projections in the DFT code, Ir1's d orbitals hold 7.92 electrons, and dxy + dx²−y² − (dxz + dyz)/2 − dz² is −0.01, with z along the axis of Vzz; Ir2's d orbitals hold 7.90 electrons, and dxy + dx²−y² − (dxz + dyz)/2 − dz² is −0.02, with z along the axis of Vzz. These counts move charge from anions to cations, so they compare only between sites with like neighbours, and to about 0.03 electron. A positive imbalance makes Vzz more positive, but uneven p orbitals, which aren't counted, often outweigh it.", "The gradient at Ir1 and Ir2 is less sure than the known error says.", "At Ta, Nb1, Nb2 and Nb3, a coarser mesh of k-points may change the gradient by up to a quarter, or by 0.04 × 10²¹ V/m² where it is small.", "Where the asymmetry is near 1, Vzz's sign and axis say little."]}, "run_times": {"this_property": ["r²SCAN single point with electric field gradients (16 atoms, 720 k-points): 4.6 min on 4 vCPUs (Intel Xeon).", "r²SCAN single point with electric field gradients on a coarser k-mesh as a check (16 atoms, 336 k-points): 2.7 min on 4 vCPUs (Intel Xeon).", "r²SCAN single point (16 atoms, 336 k-points): 35 s on 16 vCPUs (Intel Xeon).", "Together these used 39 vCPU-minutes."]}}